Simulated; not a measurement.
{"formula": "HgBeS2", "space_group": "Pna2_1", "property": "point defect", "of": {"defect": "Eu on Hg's site"}, "method": {"name": "HSE06 supercell at one k-point, with the atoms held where r²SCAN left them after a search in PBEsol, and corrected for its size", "program": "VASP 6.6.1, with our DFT code for the band gap and the permittivities, and pydefect 0.10.1 for the correction", "known_error": "Levels of a 4f shell weren't checked against measurement, but in r²SCAN Eu's lay 1.1 and 2.9 eV nearer the valence band, in two crystals, than an empirical model of spectra puts them."}, "notes": ["Charges from +1 to −1 were calculated, in a supercell of 64 atoms whose images lie 11.8 Å apart. There, at one mean-value k-point, away from Γ, VASP relaxed ten defect structures with PBEsol, and then, with r²SCAN, the best at each charge that the defect held. A relaxation stops, often at its first step in the second functional, once it is predicted to gain under 4 meV more in the first or 8 meV in the second, and that gain is counted. One that runs out of steps may have up to 50 meV left. The size correction (after Kumagai and Oba) uses a static permittivity of 12.7 to 13.5 by axis.", "Where Eu has a partly filled d or f shell, its levels are less sure, since its structures and spins come from semilocal functionals, and a hybrid too can misplace such a shell. Spin–orbit coupling is left out, though it is strong in the f shell of Eu.", "Each charge's spin was set by Hund's rule. Only the nearest neighbours are listed, so longer bonds may be left out.", "The remaining notes are on the crystal's structure and ground state.", "The gap in r²SCAN is typically 20 to 30% too narrow, by our tests."], "caution": "Some of these results are doubtful; see the notes after them.", "structure": {"cell": {"a": 6.446, "b": 7.65, "c": 6.249}, "sites": [["Hg", "4a", 0.0867, 0.1249, 0], ["Be", "4a", 0.0701, 0.6254, 0.0065], ["S", "4a", 0.0507, 0.5936, 0.6683], ["S", "4a", 0.1122, 0.1553, 0.5956]], "relaxed_in": "r²SCAN", "starting_structure": "a calculated one from the Alexandria database"}, "values": {"host_band_gap_eV": 2.58, "stable_charges": [1, 0], "transition_levels": [{"charges": "+1/0", "above_valence_band_eV": 0.59, "below_conduction_band_eV": 1.98}]}, "ground_state": {"method": "r²SCAN", "program": "our DFT code", "energy_above_hull_meV_per_atom": 44, "magnetic_order": "none"}, "notes_on_the_results": {"notes": ["VASP then ran HSE06 on two of the defect's structures and on the perfect cell, with the atoms held. Those are the states that were stable in r²SCAN or might become so, with any other spin that lay lowest in PBEsol but that neither of the two could hold, and the hybrid hasn't tested any other charge. The valence-band top is the perfect cell's highest level, moved by r²SCAN's step from its k-point to the true top, and the gap of 2.6 eV is HSE06's by our DFT code. These values leave out spin–orbit coupling, which hardly changes the ground state's gap.", "As the Fermi level rises through the gap, the defect's charge goes from +1 to 0. (+1/0) lies 0.59 eV above the valence-band top and 1.98 eV below the conduction-band bottom. No negative state was found to be stable in the gap.", "Counting from the valence-band top, the study from r²SCAN's energies, in the same gap, has (+1/0) at 0.89 eV.", "At a charge of +1, with six unpaired electrons and 97% of the atoms' spin on one Eu, it has 4 S at 2.69 to 2.75 Å, where Hg had 4 S at 2.54 to 2.57 Å. At a charge of 0, with seven unpaired electrons and 99% of the atoms' spin on one Eu, it has 4 S at 2.73 to 2.79 Å, where Hg had 4 S at 2.54 to 2.57 Å.", "HSE06 often makes so wide a gap too narrow, by a few tenths of an eV or, in the widest, by over 2 eV, so levels may lie further from one edge or both than is given, and one just inside the true gap may be missed."]}, "run_times": {"this_property": ["Our DFT code, r²SCAN single point (16 atoms, 36 k-points): 13 s on 4 vCPUs (AMD EPYC).", "Our DFT code, HSE06 single point (16 atoms, 36 k-points): 59 s on 16 vCPUs (AMD EPYC).", "Our DFT code, r²SCAN single point with band energies (16 atoms, 64 k-points, bands at 4 k-points): 16 s on 4 vCPUs (AMD EPYC).", "Our DFT code, r²SCAN DFPT Γ-point phonons, permittivity and Born charges with their ground state (16 atoms, 54 k-points, further k-points of its own for the field's response): 54 s on 16 vCPUs (AMD EPYC).", "pydefect, finite-size charge corrections, 10 runs: 2 to 4 s each on 4 vCPUs, summing to 23 s.", "Its runs, timed or not, include those on the perfect crystal, and the semilocal search for the defect's structures."]}}